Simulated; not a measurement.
{"formula": "RbSnP", "space_group": "P6_3mc", "property": "refractive index and optical absorption", "method": {"name": "r²SCAN+rVV10 by independent particles, moved to HSE06's gap, without excitons, local fields, phonons or spin–orbit coupling", "program": "dft", "known_error": "In our tests on 54 crystals with direct gaps over 1.2 eV, it missed the refractive index measured below the gap by 3% on average, while Abbe numbers were about a quarter too high, and absorption near the edge was often only half the measured."}, "notes": ["The onsets share the error of HSE06's gap. In our tests on 150 semiconductors to which it gave 1 to 4 eV, HSE06 missed the measured gap by 0.3 eV on average, and was up to about 1 eV too narrow in ionic ones."], "caution": "Some of these results are doubtful; see the notes after them.", "values": {"refractive_index_at_long_wavelengths": 2.87, "electronic_permittivity": 8.22, "refractive_index_at_589_nm": 3.49, "refractive_index_at_589_nm_by_polarisation": {"across c": 3.67, "along c": 3.12}, "birefringence_at_long_wavelengths": 0.302, "birefringence_at_589_nm": 0.55, "abbe_number": null, "onset_of_direct_absorption_at_1_per_μm_eV": 1.54, "onset_above_band_gap_eV": 0.24, "onset_of_direct_absorption_at_10_per_μm_eV": 2.45, "direct_absorption_at_589_nm_per_μm": 4.3, "efficiency_of_an_ideal_solar_cell_0.5_μm_thick_by_direct_absorption_percent": 26.0}, "structure": {"cell": {"a": 4.024, "c": 13.229}, "sites": [["Rb", "2b", "1/3", "2/3", 0], ["Sn", "2a", 0, 0, 0.2263], ["P", "2b", "1/3", "2/3", 0.3207]], "relaxed_in": "r²SCAN+rVV10", "starting_structure": "a calculated one, made by putting other elements into a structure from the Materials Project or the Crystallography Open Database and relaxing it with the learned potential PET-OMat"}, "ground_state": {"method": "r²SCAN+rVV10", "program": "dft", "energy_above_hull_meV_per_atom": 0, "magnetic_order": "none"}, "notes_on_the_results": {"notes": ["Every transition is moved up by 0.25 eV, which makes the least direct gap 1.30 eV, as in HSE06. That is also its band gap.", "The transition across r²SCAN+rVV10's least direct gap, at Γ, is allowed: its Kane energy 2|p|²/m is 1.96 eV, as a mean over polarisations (0.00 across c and 5.9 along c).", "Some polarisation reaches 1 per μm at 1.33 eV, and at 2.05 eV all of them do, a spread of 0.72 eV. By axis, it is first reached at 2.05 eV across c and 1.33 eV along c.", "Up to 8 eV, the mean ε₂, smoothed by 0.1 eV, has peaks of 18 at 3.9 eV and 13 at 5.0 eV.", "Light of 589 nm lies above the direct gap, so the index there is the real part of a complex one, which we haven't tested and which can change fast with the wavelength. The mean index rises by 0.4974 from 656 to 486 nm, for an Abbe number of 5.0, which doesn't count, since the crystal absorbs at or near those wavelengths.", "Sunlight (AM1.5G) offers 35.9 mA/cm² above the band gap of 1.30 eV, of which a film 500 nm thick on a mirror, with no reflection at its front, absorbs 28.3. With only the radiative loss of a perfect absorber with that gap, a film's efficiency would be 26.0%.", "The remaining notes are on the crystal's structure and ground state.", "At its size, the gap in r²SCAN+rVV10 is typically 20 to 40% too narrow, by our tests, and can be under half the real one."]}, "run_times": {"this_property": ["HSE06 single point with band energies (6 atoms, 98 k-points, bands at 4 k-points): 15 s on 16 vCPUs (AMD EPYC).", "r²SCAN+rVV10 single point with independent-particle optics (6 atoms, 147 k-points, 61 bands, k·p interpolation between the k-points): 33 s on 4 vCPUs (Intel Xeon).", "r²SCAN+rVV10 single point with independent-particle optics (6 atoms, 147 k-points, 1 k-point for the optics, 11 empty bands): 22 s on 4 vCPUs (Intel Xeon).", "Together these used 7.7 vCPU-minutes."]}}